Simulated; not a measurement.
{"formula": "Ba2UMg2As4", "space_group": "C2/m", "property": "band gap", "method": {"name": "HSE06, without phonons or spin–orbit coupling", "program": "dft", "known_error": "We have no test on such magnets, and in our tests on four magnetic dioxides of actinides HSE06 missed the measured gap by 0.3 eV on average."}, "notes": ["Whether the gap is direct is judged in the zone of the magnetic cell, which is twice as large as the crystal's primitive cell and folds its bands.", "HSE06 with spin–orbit coupling isn't set up here for magnets.", "Spin–orbit coupling, which is left out, splits a partly filled f shell, and may change this gap markedly.", "The remaining notes are on the crystal's structure and ground state.", "A partly filled 5f shell has several states in r²SCAN, and a calculation can end in one that is up to 0.1 eV per atom above the lowest, with another gap and another ranking of the magnetic orders. In our tests, r²SCAN's volumes for metals with moments on uranium ran from 4% too small to 7% too large.", "DFT can miss strong correlation in the 5f bands of uranium, so the real states at the Fermi level may be quite different.", "r²SCAN+rVV10 can give a metal moments that are too large, or that the real one lacks, and can choose the wrong order."], "caution": "The crystal's structure or ground state is in some doubt; see the notes after the results.", "structure": {"cell": {"a": 15.74, "b": 4.336, "c": 7.675, "beta": 109.16}, "sites": [["Ba", "4i", 0.1312, 0, 0.5615], ["U", "2a", 0, 0, 0], ["Mg", "4i", 0.3238, 0, 0.0053], ["As", "4i", 0.2042, 0, 0.1952], ["As", "4i", 0.4868, 0, 0.2421]], "relaxed_in": "r²SCAN+rVV10", "starting_structure": "a calculated one from the Alexandria database"}, "values": {"band_gap_eV": 0.72, "gap_type": "indirect", "least_direct_gap_eV": 0.94, "band_gap_with_spin_orbit_eV": null}, "ground_state": {"method": "r²SCAN+rVV10", "program": "dft", "energy_above_hull_meV_per_atom": 14, "band_gap_eV": 0.0, "band_gap_with_spin_orbit_eV": 0.0, "magnetic_order": "antiferromagnetic"}, "notes_on_the_results": {"notes": ["The structure was relaxed as a metal's, since r²SCAN+rVV10 leaves it no gap.", "The remaining notes are on the crystal's structure and ground state.", "The ground state's moments on uranium are the spins alone, without the orbital moments that spin–orbit coupling brings. The real moments on uranium, and their order, may be quite different, and in many such metals they vanish."]}, "run_times": {"this_property": ["HSE06 single point with band energies, 3 runs (18 atoms, 36 k-points, spin-polarised): from 24 min (bands at 5 k-points) to 39 min (bands at 6 k-points) on 32 vCPUs (Intel Xeon), summing to 88 min.", "PBEsol+U single point, 2 runs (18 atoms, 5 k-points, spin-polarised): 38 to 61 s each on 4 vCPUs (Intel Xeon).", "PBEsol+U search for the lowest filling of the orbitals (18 atoms, 5 k-points, spin-polarised, light settings): 65 s on 4 vCPUs (Intel Xeon).", "Together these used 47 vCPU-hours."]}}